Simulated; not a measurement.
{"formula": "Ag2ZnSnS4", "space_group": "I-42m", "property": "point defect", "of": {"defect": "interstitial H"}, "method": {"name": "HSE06 supercell at one k-point, with the atoms held where r²SCAN left them after a search in PBEsol, and corrected for its size", "program": "VASP 6.6.1, with our DFT code for the band gap and the permittivities, and pydefect 0.10.1 for the correction", "known_error": "This sort of defect wasn't checked systematically, but donors' levels deeper than 0.1 eV were 0.3 eV from measured ones on average, and anion vacancies' 0.5 eV."}, "notes": ["Charges from +1 to −1 were calculated, in a supercell of 48 atoms whose images lie 10.6 Å apart. There, at one mean-value k-point, away from Γ, VASP relaxed eleven defect structures with PBEsol, and then, with r²SCAN, the best at each charge that the defect held. A relaxation stops, often at its first step in the second functional, once it is predicted to gain under 4 meV more in the first or 8 meV in the second, and that gain is counted. One that runs out of steps may have up to 50 meV left. The size correction (after Kumagai and Oba) uses a static permittivity of 8.8 to 10.3 by axis.", "Only its likeliest places were calculated, so a lower one may have been missed. Only the nearest neighbours are listed, so longer bonds may be left out.", "The remaining notes are on the crystal's structure and ground state.", "A real form can lie above another if it is made at high pressure or temperature. DFT can also misrank two forms, as r²SCAN puts rutile above anatase, and hcp Co above bcc.", "r²SCAN puts Cu's and Ag's filled d levels too high, so such a compound's gap is typically 0.6 to 1.1 eV too narrow, and can close."], "caution": "The crystal's structure or ground state is in some doubt; see the notes after the results.", "values": {"host_band_gap_eV": 1.34, "stable_charges": [1, -1], "transition_levels": [{"charges": "+1/-1", "above_valence_band_eV": 1.19, "below_conduction_band_eV": 0.15}]}, "structure": {"cell": {"a": 5.482, "c": 12.202}, "sites": [["Ag", "4d", 0, 0.5, 0.25], ["Zn", "2a", 0, 0, 0], ["Sn", "2b", 0, 0, 0.5], ["S", "8i", 0.2442, 0.2442, 0.1145]], "relaxed_in": "r²SCAN", "starting_structure": "a calculated one from the Materials Project"}, "ground_state": {"method": "r²SCAN", "program": "our DFT code", "energy_above_hull_meV_per_atom": 20, "magnetic_order": "none"}, "notes_on_the_results": {"notes": ["VASP then ran HSE06 on four of the defect's structures and on the perfect cell, with the atoms held. Those are the states that were stable in r²SCAN or might become so, and the hybrid hasn't tested any other charge. The valence-band top is the perfect cell's highest level, moved by r²SCAN's step from its k-point to the true top, and the gap of 1.3 eV is HSE06's by our DFT code. These values leave out spin–orbit coupling, which narrows the ground state's gap by 0.02 eV.", "As the Fermi level rises through the gap, the defect's charge goes from +1 to −1. (+1/−1) lies 1.19 eV above the valence-band top and 0.15 eV below the conduction-band bottom. It takes more than one electron at once (negative U), and there the charge 0 lies 0.13 eV higher by a hydrogen-like estimate.", "Counting from the valence-band top, the study from r²SCAN's energies, in the same gap, has (+1/−1) at 1.10 eV.", "At a charge of +1, it has 1 S at 1.38 Å, and one Ag atom has moved 0.8 Å away from it. At a charge of −1, it has 1 S at 1.34 Å, and one S atom has moved 1.0 Å towards it.", "The remaining notes are on the crystal's structure and ground state.", "The crystal lies 20 meV per atom above another structure of this formula, one from Alexandria in space group I-4."]}, "run_times": {"this_property": ["Our DFT code, HSE06 single point with band energies (8 atoms, 75 k-points, bands at 1 k-point): 33 s on 16 vCPUs (AMD EPYC).", "Our DFT code, r²SCAN single point with band energies (8 atoms, 147 k-points, bands at 4 k-points): 6 s on 4 vCPUs (AMD EPYC).", "Our DFT code, r²SCAN DFPT Γ-point phonons, permittivity and Born charges with their ground state (8 atoms, 200 k-points, 600-point k-mesh for the density and further k-points of its own for the field's response): 5.3 min on 4 vCPUs (Intel Xeon 6975P-C).", "pydefect, finite-size charge corrections, 20 runs: 2 to 4 s each on 4 vCPUs (AMD EPYC), summing to 53 s.", "Its runs, timed or not, include those on the perfect crystal, and the semilocal search for the defect's structures."]}}